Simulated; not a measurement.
{"formula": "Bi2GeO5", "space_group": "Cm", "property": "phonon spectrum", "method": {"name": "harmonic phonons by finite displacements in r²SCAN", "program": "The DFT code for the forces and phonopy 4.13 for the interpolation, with our own scripts for the force constants and sums", "known_error": "In our tests of r²SCAN on insulators without moments, the highest optical frequency at Γ, without any longitudinal shift, was typically 1.3% from the measured one (91 crystals) and the entropy at 298 K 1.2% (62), with nine in ten within about 6 and 4%, but one soft polar mode was 30% too low."}, "notes": ["The force constants are from frozen waves at 6 distinct wavevectors, on a superlattice that is at least 11 Å across. One further wave was calculated apart, and the interpolation doesn't use it.", "The LO–TO splitting is from Born charges and ε∞ found by perturbation theory with r²SCAN.", "The optical frequencies at Γ are without the shift of the longitudinal modes.", "The sums over the modes are given whether or not the crystal survives to each temperature, and leave out anharmonicity and thermal expansion.", "An instability between the calculated wavevectors could be missed, as could a weak one to a uniform strain.", "The Debye temperature is that of a Debye spectrum with the same mean frequency, and can lie far from the usual one, which rests on the sound waves.", "Wavevectors q are in the reciprocal axes of the conventional cell. After ≡ comes the shortest equivalent one.", "The vibrations are calculated without spin–orbit coupling, which can shift them with such heavy atoms.", "The remaining notes are on the crystal's structure and ground state.", "With spin–orbit coupling a gap in r²SCAN is usually too narrow, so it needn't be nearer the real one than the gap without."], "caution": "Some of these results are doubtful; see the notes after them.", "structure": {"cell": {"a": 7.539, "b": 8.147, "c": 5.646, "beta": 131.39}, "sites": [["Bi", "4b", 0, 0.229, 0], ["Ge", "2a", 0.0919, 0, 0.614], ["O", "2a", 0.4076, 0, 0.8607], ["O", "2a", 0.9104, 0, 0.7181], ["O", "2a", 0.9328, 0, 0.2095], ["O", "4b", 0.1249, 0.233, 0.7007]], "relaxed_in": "r²SCAN", "starting_structure": "a calculated one from the Alexandria database"}, "values": {"has_imaginary_modes": null, "highest_frequency_cm-1": 785, "optical_frequencies_at_gamma_cm-1": [71, 92, 113, 141, 159, 170, 200, 213, 258, 300, 337, 354, 369, 386, 444, 473, 559, 598, 666, 673, 755], "highest_longitudinal_frequency_at_gamma_cm-1": 781, "frequencies_at_zone_boundary_cm-1": {"q = (1, 0, 0) ≡ (0, 1, 0)": [11, 48, 67, 82, 91, 96, 141, 176, 191, 211, 253, 259, 294, 336, 377, 394, 485, 504, 517, 541, 606, 665, 686, 763], "q = (1, 0, 1/2)": [16, 25, 59, 97, 97, 104, 136, 165, 195, 205, 231, 276, 341, 344, 355, 393, 469, 491, 548, 551, 580, 679, 686, 762], "q = (1/2, 1/2, 1/2)": [26, 50, 66, 80, 84, 114, 146, 160, 179, 192, 213, 276, 330, 345, 360, 416, 434, 453, 519, 574, 582, 678, 688, 771], "q = (1/2, 1/2, 0)": [32, 44, 55, 70, 84, 127, 135, 159, 181, 217, 234, 268, 297, 343, 352, 394, 414, 457, 542, 578, 605, 666, 694, 761], "q = (0, 0, 1/2)": [33, 33, 74, 81, 95, 98, 136, 139, 187, 200, 213, 276, 301, 334, 357, 392, 412, 448, 498, 565, 614, 671, 698, 785]}, "dispersion_cm-1": {"(ζ, 0, 0)": {"ζ = 0": [0, 0, 0, 71, 96, 113, 143, 159, 191, 200, 217, 258, 300, 337, 355, 369, 386, 446, 559, 560, 598, 666, 699, 759], "ζ = 1/4*": [24, 28, 40, 70, 99, 107, 138, 162, 185, 215, 220, 260, 297, 336, 354, 374, 397, 450, 557, 559, 603, 665, 697, 759], "ζ = 1/2*": [38, 46, 63, 64, 98, 100, 143, 170, 174, 220, 240, 261, 290, 334, 358, 393, 419, 462, 548, 556, 610, 664, 692, 760], "ζ = 3/4*": [28, 54, 62, 71, 95, 96, 150, 165, 186, 215, 253, 261, 289, 335, 370, 397, 469, 478, 527, 550, 610, 664, 689, 762], "ζ = 1": [11, 48, 67, 82, 91, 96, 141, 176, 191, 211, 253, 259, 294, 336, 377, 394, 485, 504, 517, 541, 606, 665, 686, 763]}, "(0, ζ, 0)": {"ζ = 0": [0, 0, 0, 84, 92, 115, 141, 170, 185, 213, 228, 258, 324, 337, 354, 373, 444, 473, 538, 591, 618, 666, 673, 755], "ζ = 1/4*": [13, 20, 29, 75, 98, 113, 145, 161, 186, 212, 236, 260, 315, 342, 355, 378, 445, 475, 536, 587, 615, 666, 677, 757], "ζ = 1/2*": [19, 33, 39, 85, 95, 108, 149, 157, 183, 211, 251, 258, 300, 340, 366, 386, 452, 484, 528, 575, 612, 666, 684, 760], "ζ = 3/4*": [18, 42, 56, 85, 94, 101, 143, 169, 187, 211, 254, 261, 292, 337, 374, 393, 470, 501, 517, 556, 608, 666, 686, 762], "ζ = 1": [11, 48, 67, 82, 91, 96, 141, 176, 191, 211, 253, 259, 294, 336, 377, 394, 485, 504, 517, 541, 606, 665, 686, 763]}, "(0, 0, ζ)": {"ζ = 0": [0, 0, 0, 71, 98, 113, 143, 159, 173, 200, 215, 269, 300, 337, 369, 385, 386, 445, 494, 559, 598, 669, 700, 779], "ζ = 1/8*": [16, 18, 37, 71, 97, 111, 142, 156, 175, 201, 216, 271, 302, 337, 364, 387, 392, 445, 494, 559, 600, 669, 700, 779], "ζ = 1/4*": [28, 30, 64, 71, 95, 104, 139, 150, 179, 201, 216, 274, 303, 335, 358, 390, 401, 447, 496, 561, 606, 670, 699, 781], "ζ = 3/8*": [32, 33, 73, 77, 97, 98, 137, 143, 184, 200, 214, 276, 302, 334, 357, 391, 409, 448, 498, 564, 612, 671, 698, 784], "ζ = 1/2": [33, 33, 74, 81, 95, 98, 136, 139, 187, 200, 213, 276, 301, 334, 357, 392, 412, 448, 498, 565, 614, 671, 698, 785]}}, "density_of_states": {"bin_width_cm-1": 40, "percent_of_modes": [5, 10, 9, 6, 9, 6, 4, 3, 7, 6, 3, 6, 2, 3, 5, 2, 4, 5, 0, 4]}, "mean_frequency_cm-1": 322, "mean_frequency_by_element_cm-1": {"Bi": 101, "Ge": 284, "O": 418}, "debye_temperature_of_the_mean_frequency_K": 618, "widest_gap_cm-1": 54, "branch_groups": [{"branches": 6, "range_cm-1": [0, 127], "kinetic_energy_percent": {"Bi": 79, "O": 13}}, {"branches": 15, "range_cm-1": [134, 618], "kinetic_energy_percent": {"O": 77, "Ge": 15}}, {"branches": 2, "range_cm-1": [663, 701], "kinetic_energy_percent": {"O": 89, "Ge": 11}}, {"branches": 1, "range_cm-1": [755, 785], "kinetic_energy_percent": {"O": 87, "Ge": 13}}], "zero_point_energy_meV_per_atom": 59.9, "vibrational_free_energy_meV_per_atom": {"50 K": 59, "100 K": 56, "200 K": 41, "298 K": 19, "600 K": -87, "1000 K": -283}, "vibrational_entropy_J_per_K_mol_atoms": {"50 K": 4.1, "100 K": 9.3, "200 K": 18.3, "298 K": 25.5, "600 K": 40.7, "1000 K": 52.9}, "isochoric_heat_capacity_J_per_K_mol_atoms": {"50 K": 5.4, "100 K": 9.9, "200 K": 16.2, "298 K": 19.7, "600 K": 23.3, "1000 K": 24.3}, "isochoric_specific_heat_at_298_K_J_per_g_K": 0.276, "mean_on_site_force_constant_N_per_m": {"Bi": 211, "Ge": 504, "O": 201}, "rms_displacement_along_one_axis_at_298_K_Å": null, "rms_displacement_along_one_axis_at_0_K_Å": null, "rms_displacement_by_axis_at_298_K_Å": null}, "ground_state": {"method": "r²SCAN", "program": "dft", "energy_above_hull_meV_per_atom": 117, "magnetic_order": "none"}, "notes_on_the_results": {"notes": ["No mode is imaginary at the wavevectors that were calculated. Between them the interpolation dips to 9i cm⁻¹ in a few modes, which is probably its own error. Calculated directly at q = (0, 1, 1/4), where it gave 8i, the lowest mode is 13 cm⁻¹. At its other dips, calculated directly, the lowest mode is 12 cm⁻¹ at q = (1/8, 1/8, 0).", "The zone's boundary is listed only where a wave doubles the cell. The softest mode there has 99% of its kinetic energy on Bi. Bi moves furthest.", "The displacements are unsettled and may be far off, and the sums at 50 to 200 K are less sure than the rest, since they rest on the longest waves, which the interpolation makes too soft.", "A mode at Γ or on the zone's boundary is too soft, beside the calculation's noise, to be sure of its frequency or that it's real.", "The dispersion's lines are in the reciprocal axes of the conventional cell, and run from Γ up to the wave that doubles the primitive cell. A point with * is interpolated, which is least sure for the lowest branches, and can make a real mode imaginary. At ζ = 0 the longitudinal modes have their shift for that direction. Here the interpolation may well make the lowest modes too soft.", "The remaining notes are on the crystal's structure and ground state.", "Another structure of this formula, one from the Materials Project in space group Cmc2_1, lies 109 meV per atom below the crystal.", "Without spin–orbit coupling, a wide gap in r²SCAN of an oxide of Bi is typically within about 10% of the measured edge of absorption."]}, "run_times": {"this_property": ["r²SCAN single point, 31 runs (8 atoms): from 13 s (192 k-points) to 35 s (288 k-points) on 4 vCPUs (AMD EPYC), summing to 9.9 min.", "r²SCAN single point, 130 runs: from 6 s (16 atoms, 96 k-points) to 3.1 min (64 atoms, 36 k-points) on 16 vCPUs, summing to 65 min.", "r²SCAN DFPT permittivity and Born charges with their ground state (8 atoms, 5×5×5 k-mesh, further k-points of its own for the field's response): 9 s on 16 vCPUs (AMD EPYC).", "phonopy, phonon spectrum and thermal properties from given force constants (8 atoms): 3 s on 4 vCPUs (Intel Xeon).", "phonopy, phonon density of states from given force constants (8 atoms): 2 s on 4 vCPUs (Intel Xeon).", "phonopy, phonon dispersion from given force constants (8 atoms): 1 s on 4 vCPUs (Intel Xeon).", "Together these used 18 vCPU-hours."]}}